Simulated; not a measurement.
{"guest": "Rh", "face": "NiSi(111)", "about": "Rh in place of Si, from the face inwards. That bears on whether it gathers at the face of a growing film of NiSi, or is buried in it. The face was cut from the crystal with a = 5.16, b = 3.36, c = 5.60 Å, with Ni and Si outermost.", "method": "Plane-wave PAW DFT in VASP 6.6.1, with its usual datasets at 450 eV. rev-vdW-DF2 made the structures, from the proposals of the learned potential PET-MAD. RPBE, BEEF-vdW and r²SCAN+rVV10 are single points on those, with all lengths scaled to each one's own lattice. The face is an ideal one, in a small cell with no other defect, and energies are electronic unless they say otherwise. The slab is Ni36Si40, 10.7 Å thick with its lowest 26 atoms held, in a cell of 0.77 nm² by 24.3 Å. Its k-mesh is 2×3 shifted for structures and 4×5 shifted for energies, which are extrapolated from a Gaussian smearing of 0.2 eV, and have a dipole correction. The slab's runs have no spin, and each state was tested for a magnet from one start in rev-vdW-DF2. As the clean slab relaxed, an atom moved by 0.33 Å from the ideal cut. Against rev-vdW-DF2's, lengths are +1.0% in RPBE, +0.5% in BEEF-vdW, -0.8% in r²SCAN+rVV10. The guest is counted from solid Rh, and the atom that it replaces from solid Si, which needn't be in equilibrium with this compound.", "search": "One Si atom was replaced in each of 4 of its planes. At each site, PET-MAD relaxed 32 starts up to 1.5 Å off the site, and DFT the lowest one or two that stayed within 2.4 Å of it and left the other atoms on theirs. Any structure in which whole planes of the film had slid was set aside, even if lower, since these values are for the unfaulted film. The guest may be lower between the atoms, on top of the face, or where a neighbour has filled the site, none of which is sought here, and nor is any barrier.", "known_errors": ["Our check against measurements, mostly quoted ones, had only lone atoms in pure metals, with no halogen and only two on a lattice site. It added the interstitials' zero-point energies. For the deepest H's energy against the enthalpy of solution in the bulk, in 14 cases (H), rev-vdW-DF2 was off by a mean 0.11 eV (24% of their mean size), and by 21% in the changes between them, which met our mark. The first figure is 42% in RPBE, 52% in BEEF-vdW and 23% in r²SCAN+rVV10. For the face's state against the deepest, beside the enthalpy of segregation, in 15 cases (C, S, Si and H), rev-vdW-DF2 was off by a mean 0.29 eV (23% of their mean size), and by 56% in the changes between them, which missed our mark. The first figure is 25% in RPBE, 25% in BEEF-vdW and 30% in r²SCAN+rVV10. Those on a lattice site were off by 0.70 eV (50%) and 0.75 eV (79%), against measurements that we had marked beforehand as weak.", "In random samples, the differences between a case's states and tops moved by a mean 0.01 eV (1% of their mean size) and at most 0.10 eV, in 174 cases, with two more k-points each way in rev-vdW-DF2. Lone atoms' formation energies then moved by a mean 0.01 eV (1% of their mean size) and at most 0.14 eV, in 171 cases. The Bader charges' grid wasn't tested.", "Our DFT code, a second code with its own datasets, differed on the energies between states and tops by a mean 0.02 eV (1% of their mean size) and at most 0.14 eV, in 122 cases, and in r²SCAN+rVV10 by a mean 0.02 eV (1% of their mean size) and at most 0.15 eV, in 122 cases. It didn't repeat the formation energies.", "On lattice sites, a larger slab moved those differences in rev-vdW-DF2 by a mean 0.11 eV (13% of their mean size) and at most 0.53 eV, in 18 cases, and the formation energies by a mean 0.09 eV (5% of their mean size) and at most 0.59 eV, in 20 cases.", "Between the atoms, a larger slab moved those differences in rev-vdW-DF2 by a mean 0.08 eV (4% of their mean size) and at most 0.37 eV, in 9 cases, and the formation energies by a mean 0.05 eV (4% of their mean size) and at most 0.20 eV, in 9 cases.", "With three times the starts, on the same potential, 1 of 119 states and 1 of 15 tops were new or over 0.05 eV lower."], "sites": [{"site_under_the_outermost_atoms_Å": 0.0, "the_guest_lies": "beside or over the vacancy, rather than in it", "formation_energy_eV": {"rev-vdW-DF2": 0.81, "RPBE": 0.48, "BEEF-vdW": 0.39, "r²SCAN+rVV10": 0.8, "range": "0.42 eV, 68% of their mean size", "signs": "agree"}, "energy_over_that_at_4.9_Å_eV": {"rev-vdW-DF2": -0.89, "RPBE": -1.02, "BEEF-vdW": -1.04, "r²SCAN+rVV10": -0.98, "range": "0.15 eV, 15% of their mean size", "signs": "agree"}, "in_rev-vdW-DF2": {"move_off_the_site_Å": 0.98, "height_over_the_clean_face's_outermost_atoms_Å": -0.67, "nearest_neighbours_Å": {"Si": [2.28, 2.43, 2.45, 2.52], "Ni": [2.53, 2.62, 2.63, 2.68]}, "bader_charge_e": -0.73, "largest_move_of_a_film_atom_Å": 1.47, "it_and_its_neighbours_Å": "Rh 0.00 0.00 -0.67; Si -0.91 -2.06 -0.30; Si -1.64 1.75 -0.26; Si -1.56 0.50 -2.50; Si 1.43 -0.86 -2.56; Ni -0.02 2.21 -1.90; Ni 1.35 -2.22 -0.31; Ni 2.31 1.00 -1.43; Ni -2.65 -0.37 -0.61"}}, {"site_under_the_outermost_atoms_Å": 0.3, "the_guest_lies": "beside or over the vacancy, rather than in it", "formation_energy_eV": {"rev-vdW-DF2": 0.92, "RPBE": 0.49, "BEEF-vdW": 0.48, "r²SCAN+rVV10": 0.84, "range": "0.44 eV, 64% of their mean size", "signs": "agree"}, "energy_over_that_at_4.9_Å_eV": {"rev-vdW-DF2": -0.77, "RPBE": -1.01, "BEEF-vdW": -0.95, "r²SCAN+rVV10": -0.93, "range": "0.24 eV, 26% of their mean size", "signs": "agree"}, "in_rev-vdW-DF2": {"move_off_the_site_Å": 1.92, "height_over_the_clean_face's_outermost_atoms_Å": -0.61, "nearest_neighbours_Å": {"Si": [2.28, 2.35, 2.57, 2.62], "Ni": [2.41, 2.61, 2.65, 2.73]}, "bader_charge_e": -0.75, "largest_move_of_a_film_atom_Å": 1.49, "it_and_its_neighbours_Å": "Rh 0.00 0.00 -0.61; Si -1.06 -1.98 -0.26; Si -1.95 1.06 0.14; Ni 2.16 1.07 -0.60; Si -0.47 -1.32 -2.77; Ni -2.35 -0.43 -1.65; Si 0.53 2.56 -0.39; Ni -0.44 0.96 -3.04; Ni 1.75 -0.54 -2.64"}}, {"site_under_the_outermost_atoms_Å": 2.5, "the_guest_lies": "in the site", "formation_energy_eV": {"rev-vdW-DF2": 1.4, "RPBE": 1.1, "BEEF-vdW": 1.09, "r²SCAN+rVV10": 1.4, "range": "0.31 eV, 25% of their mean size", "signs": "agree"}, "energy_over_that_at_4.9_Å_eV": {"rev-vdW-DF2": -0.3, "RPBE": -0.4, "BEEF-vdW": -0.35, "r²SCAN+rVV10": -0.37, "range": "0.10 eV, 28% of their mean size", "signs": "agree"}, "in_rev-vdW-DF2": {"move_off_the_site_Å": 0.33, "height_over_the_clean_face's_outermost_atoms_Å": -2.17, "nearest_neighbours_Å": {"Ni": [2.53, 2.57, 2.6, 2.61, 2.64, 2.69], "Si": [2.54, 2.55, 2.56, 2.58, 3.01]}, "bader_charge_e": -0.48, "largest_move_of_a_film_atom_Å": 0.82, "it_and_its_neighbours_Å": "Rh 0.00 0.00 -2.17; Ni 1.79 0.10 -3.95; Si 1.71 -0.02 -0.29; Si 0.41 -2.02 -0.66; Si -0.17 1.95 -0.51; Ni -2.52 -0.01 -2.67; Si -1.39 -1.99 -3.05; Ni 1.84 1.77 -1.63; Ni -0.54 -0.11 0.39; Ni -0.53 1.39 -4.35; Ni 0.84 -2.42 -2.98; Si 0.37 2.90 -2.88"}}, {"site_under_the_outermost_atoms_Å": 4.9, "the_guest_lies": "in the site", "formation_energy_eV": {"rev-vdW-DF2": 1.7, "RPBE": 1.5, "BEEF-vdW": 1.43, "r²SCAN+rVV10": 1.77, "range": "0.34 eV, 21% of their mean size", "signs": "agree"}, "in_rev-vdW-DF2": {"move_off_the_site_Å": 0.47, "height_over_the_clean_face's_outermost_atoms_Å": -4.56, "nearest_neighbours_Å": {"Si": [2.44, 2.56, 2.64, 2.96], "Ni": [2.48, 2.49, 2.57, 2.65, 2.7, 2.71, 2.97]}, "bader_charge_e": -0.44, "largest_move_of_a_film_atom_Å": 0.57, "it_and_its_neighbours_Å": "Rh 0.00 0.00 -4.56; Si 0.82 -1.87 -3.22; Ni -2.37 0.04 -5.29; Ni 0.12 0.16 -2.08; Si -1.21 -1.97 -5.66; Ni 1.97 1.61 -4.17; Si -1.99 -0.65 -2.95; Ni -0.35 1.41 -6.78; Ni 1.94 0.07 -6.44; Ni 1.04 -2.32 -5.51; Si 0.19 2.35 -2.76; Ni -2.03 1.60 -3.12"}}], "doubts": ["Some of these results are doubtful; see the notes after them."], "notes_on_the_results": {"doubts": ["The state at 0.0 Å has one of the film's atoms 1.5 Å off its site, so its energy includes that rearrangement.", "The state at 0.3 Å has one of the film's atoms 1.5 Å off its site, so its energy includes that rearrangement."]}, "run_times": ["rev-vdW-DF2 single points on a crystal at several volumes in VASP, 3 runs (1 to 8 atoms): 361 to 1,259 s each on 16 vCPUs (AMD EPYC).", "RPBE single points on a crystal at several volumes in VASP, 3 runs (1 to 8 atoms): 23 to 200 s each on 16 vCPUs (AMD EPYC, Intel Xeon).", "BEEF-vdW single points on a crystal at several volumes in VASP, 3 runs (1 to 8 atoms): 242 to 592 s each on 16 vCPUs (AMD EPYC, Intel Xeon).", "r²SCAN+rVV10 single points on a crystal at several volumes in VASP, 3 runs (1 to 8 atoms): 82 to 719 s each on 16 vCPUs (AMD EPYC).", "a search with the learned potential PET-MAD, 5 runs (76 atoms): 60 to 162 s each on 16 vCPUs (AMD EPYC).", "rev-vdW-DF2 relaxation of a slab in VASP, with the learned potential PET-MAD choosing the steps, 11 runs (76 atoms): 404 to 2,397 s each on 16 vCPUs (AMD EPYC, Intel Xeon).", "rev-vdW-DF2 single point on a slab in VASP, with Bader's charges by critic2, 6 runs (76 atoms): 525 to 939 s each on 16 vCPUs (AMD EPYC, Intel Xeon).", "RPBE, BEEF-vdW and r²SCAN+rVV10 single points on a slab in VASP, 5 runs (76 atoms): 3,330 to 4,474 s each on 16 vCPUs (AMD EPYC, Intel Xeon).", "rev-vdW-DF2 test for spin in VASP, 5 runs (76 atoms): 1,758 to 4,757 s each on 16 vCPUs (AMD EPYC, Intel Xeon)."]}